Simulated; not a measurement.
{"material": "amorphous Si₄₀Y₃₂Al₂₈ oxynitride with 13% N", "nominal_atomic_percent": {"Al": 10.78, "N": 7.99, "O": 53.49, "Si": 15.41, "Y": 12.33}, "how_its_cells_were_made": "The learned potential PET-MAD-S 1.6 cooled 6 melts of about 100 atoms (starting temperature 3800 to 4300 K) at 83 to 94 K/ps, with its pressure corrected to DFT's, to 45% of their starting temperature, and then to 300 K in a few ps. VASP, in r²SCAN+rVV10 without spin, then relaxed each glass's atoms and volume at 0 K. Springs kept the hot anions from pairing. So fast a quench leaves more disorder than a real glass has, and the composition may really crystallise or unmix.", "cell": "Number 2 of 6. One cell's values scatter about the glass's.", "atoms_in_the_cell": {"Al": 10, "N": 8, "O": 53, "Si": 16, "Y": 12}, "structure": {"method": "A learned potential's quench, last relaxed in r²SCAN+rVV10 by our DFT code.", "cubic_cell_side_angstrom": 10.8, "positions_angstrom": {"Al": [[6.61, 6.23, 1.72], [4.09, 7.09, 5.25], [1.81, 10.05, 0.82], [4.62, 5.99, 10.26], [8.74, 5.68, 6.1], [5.66, 5.28, 7.29], [3.08, 3.97, 8.58], [4.88, 8.11, 7.76], [5.62, 0.09, 6.92], [8.57, 3.86, 9.43]], "N": [[3.75, 9.14, 8.92], [3.95, 6.65, 7.0], [9.36, 6.78, 1.07], [5.79, 6.58, 8.82], [1.73, 6.98, 8.75], [7.32, 2.62, 8.87], [7.72, 4.89, 2.25], [3.48, 9.58, 1.53]], "O": [[1.91, 3.61, 1.42], [3.69, 7.4, 10.77], [10.6, 1.8, 2.24], [9.65, 1.25, 6.05], [2.02, 2.68, 8.99], [2.11, 4.74, 7.29], [7.87, 2.88, 4.22], [5.07, 5.55, 1.13], [4.87, 3.77, 8.16], [3.5, 4.71, 10.08], [8.36, 5.63, 9.51], [5.39, 4.44, 5.75], [1.81, 6.31, 1.94], [7.95, 6.46, 4.73], [2.77, 1.85, 6.67], [3.52, 3.02, 4.42], [0.55, 0.6, 7.84], [5.75, 7.69, 5.53], [10.51, 4.69, 2.32], [7.44, 4.97, 7.08], [0.29, 9.99, 1.77], [8.85, 10.36, 7.86], [5.04, 1.12, 8.22], [3.84, 1.5, 2.11], [10.01, 3.28, 8.68], [6.94, 2.16, 2.08], [9.65, 0.87, 0.07], [4.92, 10.48, 3.74], [9.81, 6.91, 6.79], [6.73, 7.35, 0.27], [1.38, 8.69, 10.54], [8.24, 8.05, 8.99], [1.83, 0.67, 10.62], [3.36, 8.46, 4.35], [6.03, 7.3, 2.99], [5.47, 3.91, 3.19], [5.24, 2.34, 10.47], [10.56, 7.73, 4.28], [7.09, 10.2, 9.9], [4.23, 10.02, 6.27], [1.08, 2.53, 4.9], [10.71, 9.4, 6.29], [5.91, 10.67, 1.44], [9.05, 3.75, 0.35], [0.51, 5.07, 10.67], [2.59, 0.35, 4.52], [7.68, 9.01, 4.06], [6.35, 9.35, 7.63], [8.71, 10.64, 2.28], [9.68, 4.16, 5.85], [3.82, 5.75, 4.11], [1.51, 7.14, 6.06], [6.67, 0.92, 5.85]], "Si": [[5.65, 2.5, 8.92], [10.17, 10.78, 6.95], [10.05, 0.45, 1.59], [4.51, 4.29, 4.46], [9.16, 5.12, 1.37], [7.05, 3.51, 2.94], [4.42, 0.04, 2.14], [1.1, 5.01, 1.39], [6.9, 7.62, 4.39], [3.7, 10.0, 4.75], [7.71, 9.54, 8.57], [2.6, 8.09, 9.63], [7.3, 6.83, 9.59], [2.27, 6.39, 7.3], [2.55, 1.91, 5.09], [0.01, 7.81, 5.85]], "Y": [[10.5, 6.91, 9.84], [7.11, 0.37, 3.7], [10.16, 3.14, 3.88], [9.54, 8.41, 2.63], [7.94, 2.71, 6.53], [0.46, 2.54, 10.6], [2.65, 0.54, 8.54], [4.07, 3.38, 1.2], [3.57, 7.3, 2.29], [5.25, 9.19, 10.74], [0.6, 2.9, 7.1], [7.43, 1.3, 0.18]]}}, "density": {"method": "The volume that VASP's r²SCAN+rVV10 gave after the learned potential's quench.", "known_error": "It was 4% from the measured density (root mean square) in 45 oxide glasses and dense films.", "g_per_cm3": 3.62}, "thermal_conductivity": {"method": "Calculated by the harmonic theory of Allen and Feldman, in r²SCAN+rVV10 without spin, by our plane-wave PAW DFT code. That relaxed the cell's atoms again at its volume, to 0.003 eV/Å, and found its force constants by perturbation theory, at 500 eV and Γ. They were interpolated to 4×4×4 wavevectors, with the long-ranged forces of the Born charges. A mode's diffusivity sums its couplings to the others by the heat flux, and we gave that sum's delta function a Gaussian's standard deviation of 1.4 meV, which is four spacings of the lower half of the modes. The modes have Bose–Einstein statistics, and the structure is frozen at every temperature. Anharmonicity, the long free paths of sound waves, any electrons' heat and a film's interfaces are left out.", "known_error": "It usually reads low, and it failed its check on films. For about 55 bulk oxide glasses at room temperature, it gave a median 0.8 of the measured value, and 0.65 to 1.1 for eight in ten. About a quarter of those were measured as diffusivities, which we multiplied by our own heat capacities. For 19 oxide and nitride films the median was 0.8 too, but that range was 0.5 to 1.6, and it predicted the changes between one laboratory's films no better than assuming none. In–Zn and In–Ga–Zn oxides read 0.45 to 0.75, and no oxide of Hf or Zr could be checked. Other temperatures are nearly unchecked, and the cold values can be much lower still, as Si₃N₄'s was at 100 K.", "at_300_k_w_per_m_k": 0.855, "along_x_y_and_z_at_300_k_w_per_m_k": [0.854, 0.881, 0.832], "by_temperature_w_per_m_k": {"100 K": 0.436, "150 K": 0.601, "200 K": 0.715, "250 K": 0.796, "300 K": 0.855, "400 K": 0.934, "500 K": 0.981, "600 K": 1.01}}, "dielectric_response": {"method": "Perturbation theory in r²SCAN+rVV10 by our DFT code, on a shifted 2×2×2 mesh, with the ions' part from the harmonic modes at Γ. One soft mode can dominate that part in a cell.", "known_error": "These weren't themselves checked against measurements. In 356 oxide cells both constants were a median 2% above those of a method in VASP, whose static constant erred by about 25% against measured oxides. That one was 1.6 to 1.8 times too high for five of nine films with much La or Zr, and only 0.4 to 0.6 of the four highest measured constants, those of Nb₂O₅, SrTa₂O₆, LaLuO₃ and a bismuth borate.", "electronic_dielectric_constant": 3.15, "static_dielectric_constant": 10.3, "mean_born_charges_e": {"Al": 2.73, "N": -2.32, "O": -1.96, "Si": 3.21, "Y": 3.64}}, "run_times": ["r²SCAN+rVV10 relaxation, perturbation theory with a field and Allen–Feldman sums in our DFT code (99 atoms): 470 s on 16 vCPUs (AMD EPYC)."]}